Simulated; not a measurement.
{"what": "Modifying a surface, as before an etch: added HCl, on bare rutile GeO₂(110)", "coverage": "2 HCl molecules in the cell, which is 1.9 per nm², or 1/3 for each (1×1) cell of the unreconstructed face", "series": "The coverage changes, through 1, 2, 3, 4, 6 and 9 in the cell.", "method": "Plane-wave PAW DFT in our DFT code, with a smooth cutoff centred on 570 eV, a Γ-centred 2×2 mesh, a dipole correction, and Gaussian smearing of 0.02 eV, extrapolated to zero. Slabs and gases were relaxed in r²SCAN+rVV10. RPBE, rev-vdW-DF2 and HSE06 are single points on the r²SCAN+rVV10 structures and lattice, and of those only rev-vdW-DF2 has dispersion. The cell keeps the untreated lattice, so a modified layer can be strained. Energies have no zero-point, thermal or spin–orbit terms, and none is a barrier. Each slab's energy had a search for lower electronic states, spin-polarised ones included (a lighter one in HSE06). Each gas is the lowest of a few shapes, in each functional's own lowest spin, which needn't be the measured ground state.", "starting_surface": "Ge₄₈O₉₆, over 107.1 Å². The slab was cut from the bulk crystal, with 4 trilayers, of which the lowest 2 are held. Its back is bare and relaxed. Binding on this face changes with the number of layers. On the bare slab, split water is bound about 0.1 eV (7%) more weakly than with five or six.", "search": "Basin hopping with short anneals, on the learned potentials PET-MAD-XS and PET-MAD-S (1.6), which have no spin, tried 5,109 structures, with the added atoms on the surface, in its bonds and beneath it. The lowest structures with other added elements were also tried here, first on a learned potential. The surface's own atoms could move, but none was added or lost. A structure didn't count if a molecule had come off (but for a hydride that hydrogen bonds hold), if two like added atoms had bonded, if one lay among the held atoms, or if it stood over 6 Å above the starting top. DFT calculated 16 of them and relaxed 11, with PET-MAD-S choosing the optimiser's steps. The lowest in this cell needn't be the real surface's form, nor one that it can reach.", "known_errors": "This surface's values haven't been checked against measurements. On elemental metals, r²SCAN+rVV10 overbound 14 measured adatoms by a mean 12% of their bonds (0.41 eV), and RPBE erred by 5%. Against nine measured enthalpies of reactions among main-group gases, the bare electronic energies were off by a mean 2% (0.16 eV) in r²SCAN+rVV10, 8% in RPBE, 5% in rev-vdW-DF2 and 2% in HSE06. Against four of tungsten's fluorides, which also lack spin–orbit coupling, r²SCAN+rVV10 overbound by a mean 7% (0.9 eV). Removal energies haven't been checked against measurements, and aren't etch rates. They can jump by several eV between coverages, with how well the hole heals. Of about 1,600 whose remaining atoms another calculation also reached, a fifth were over 10% lower with the rest in its lowest known form. RPBE's removal energies can be far below the others'. In one test each on Si, TiN and HfO₂, relaxing the slabs in RPBE at its own volume raised them by 1, 5 and 19% (up to 0.65 eV), which closed under a fifth of that difference. A second search, twice as hard and from another seed, ended over 0.05 eV a cell above or below the first in 3 of 78 plain overlayers, and in 33 of 76 rebuilt layers. Those 33 differed by a median 3% of the mean reaction energy (0.04 eV), and four by over 10%. On the same structures and one k-point, VASP differed from our DFT code by a mean 0.7% in both 173 reaction energies (0.01 eV) and 100 removal energies (0.03 eV).", "lowest_structure_in_r²SCAN+rVV10": "The added atoms lie on the surface, and break none of its back bonds. Still whole: 0 of the 2 HCl.", "reaction_energies_eV (negative is downhill)": [{"reaction": "HCl(g) → HCl(surface, split or whole)", "mean_from_the_starting_surface": {"r²SCAN+rVV10": -1.84, "RPBE": -0.92, "rev-vdW-DF2": -1.57, "HSE06": -1.51}, "methods_on_its_sign": "they agree", "mean_from_1_to_2_in_the_cell": {"r²SCAN+rVV10": -1.85, "RPBE": -0.91, "rev-vdW-DF2": -1.56, "HSE06": -1.52}}], "taking_off_an_atom": {"about": "The energy to take one atom of the surface into the gas, alone or with ligands from within 5 Å. PET-MAD-S ranked up to 12 unlike atoms that have enough within that reach, mostly with only their own and the nearest others, and DFT relaxed what the easiest of those left behind. That had no further search, so each value is an upper bound on its reaction's energy in this cell. A lone atom was taken from a modified site. Bonds and moves are net changes, since a like atom can drop into the hole. Only these products were tried.", "from_this_surface": [{"leaves_as": "H₂O(g)", "its_unpaired_electrons_in_r²SCAN+rVV10": 0, "energy_eV": {"r²SCAN+rVV10": 4.41, "RPBE": 2.83, "rev-vdW-DF2": 3.91, "HSE06": 3.86}, "methods_on_the_sign": "they agree", "bonds_cut": {"Ge–O": 3, "O–H": 2}, "net_bonds_gained_by_the_rest": {"Ge–O": -1}, "its_ligands": "It had none of its 2 ligands, and took 2 from other atoms.", "atoms_tried": 2, "largest_move_of_the_rest_Å": 1.2, "with_the_rest_in_its_lowest_known_form": {"about": "Another calculation reached a lower structure of the remaining atoms, as the surface with O replaced by 2 Cl (1 in the cell). Getting there from this one may take several hops, which weren't calculated.", "energy_eV": {"r²SCAN+rVV10": 2.42, "RPBE": 1.39, "rev-vdW-DF2": 2.06, "HSE06": 2.09}}}]}, "the_modified_layer": {"about": "All in r²SCAN+rVV10, as means over each group. For the surface's own atoms, two numbers are the values before and after the modification. Bonds are judged by distance. A back bond joins two of the starting surface's atoms, other than H and terminal groups, and counts as broken once it's 25% longer or another atom has gone into it. ICOHP (more negative for a stronger covalent bond, and not a bond energy) and the bond order ICOBI come from our DFT code's own, still provisional projection, and compare only between bonds of the same elements. Bader's charges are left out where their basins are in doubt. Löwdin's depend on the projection, and show only trends.", "added_atoms": [{"atoms": "2 Cl, bonded to 1 Ge", "height_over_those_Å": 2.23, "Bader_charge_e": -0.58, "Löwdin_charge_e": -0.3, "Cl–Ge": {"length_Å": 2.238, "ICOHP_eV": -5.7, "ICOBI": 0.7}}, {"atoms": "2 H, bonded to 1 O", "height_over_those_Å": 0.68, "Bader_charge_e": 0.64, "Löwdin_charge_e": 0.42, "H–O": {"length_Å": 0.98, "ICOHP_eV": -8.91, "ICOBI": 0.73}}], "lowest_and_highest_added_atom_over_the_starting_top_Å": [0.67, 1.05], "mean_distance_to_the_nearest_like_added_atom_Å": {"Cl": 6.22, "H": 6.22}, "the_surface's_atoms": [{"atoms": "2 Ge, bonded to 1 Cl of the added atoms", "rise_Å": 0.27, "Bader_charge_e": [2.52, 2.47], "change_of_Löwdin_charge_e": -0.16, "back_bonds_an_atom": {"before": 5.0, "kept": 5.0}, "kept_back_bonds": {"to": "O", "length_Å": [1.852, 1.915], "ICOHP_eV": [-6.25, -5.32], "ICOBI": [0.613, 0.504]}}, {"atoms": "2 O, bonded to 1 H of the added atoms", "rise_Å": -0.01, "Bader_charge_e": [-1.23, -1.25], "change_of_Löwdin_charge_e": 0.1, "back_bonds_an_atom": {"before": 2.0, "kept": 2.0}, "kept_back_bonds": {"to": "Ge", "length_Å": [1.787, 1.922], "ICOHP_eV": [-7.64, -5.24], "ICOBI": [0.73, 0.493]}}], "broken_back_bonds_in_the_cell": 0}, "levels_eV": {"about": "The edges are the highest filled and lowest empty levels on the mesh, from the vacuum over the top face. The whole slab's are often states of its untreated back, so the upper half's take only levels with a third or more of their weight above about the starting slab's middle, and can jump by 1 eV or more as a level crosses that share. They are a thin slab's, which may be surface states, and aren't the bulk's ionisation energy or electron affinity.", "edges": {"r²SCAN+rVV10": {"before": {"whole_slab": [-8.27, -5.98], "upper_half": [-8.28, -5.98]}, "after": {"whole_slab": [-8.06, -5.69], "upper_half": [-8.16, -5.14]}}, "HSE06": {"before": {"whole_slab": [-9.12, -5.65], "upper_half": [-9.13, -5.65]}, "after": {"whole_slab": [-8.9, -5.35], "upper_half": [-9.03, -4.78]}}}, "rise_of_the_vacuum_level_over_the_held_atoms'_potential": {"r²SCAN+rVV10": -0.2, "RPBE": -0.15, "rev-vdW-DF2": -0.2, "HSE06": -0.21}}, "other_structures": {"others_that_r²SCAN+rVV10_relaxed_to_within_0.01_to_0.2_eV_a_cell": 4}, "structure": {"about": "Relaxed in r²SCAN+rVV10, in Cartesian Å, and without its 102 deepest atoms.", "cell": [[10.619, 0.0, 0.0], [3.333, 10.083, 0.0], [0.0, 0.0, 31.0]], "added": ["Cl 8.71 2.64 14.97", "Cl 5.06 7.68 14.97", "H 7.38 4.48 14.60", "H 3.74 9.52 14.60"], "others": ["O 10.61 0.01 13.92", "O 6.96 5.05 13.92", "O 2.31 1.67 13.91", "O 9.29 6.71 13.91", "O 4.66 3.37 13.91", "O 11.64 8.41 13.91", "Ge 3.48 2.52 12.87", "Ge 10.46 7.57 12.87", "O 2.34 4.11 12.77", "O 9.31 9.15 12.77", "O 11.60 5.98 12.74", "O 4.63 0.94 12.74", "Ge 8.79 2.53 12.74", "Ge 5.14 7.57 12.74", "Ge 1.22 0.89 12.73", "Ge 8.19 5.93 12.73", "Ge 5.74 4.16 12.73", "Ge 12.72 9.21 12.73", "O 10.68 2.43 12.71", "O 7.03 7.47 12.71", "O 4.65 5.75 12.71", "O 8.29 0.71 12.71", "O 9.30 4.36 12.65", "O 5.65 9.40 12.65", "O 6.89 2.62 12.65", "O 3.25 7.66 12.65", "Ge 2.82 5.88 12.44", "Ge 6.46 0.84 12.44", "Ge 11.12 4.21 12.44", "Ge 7.48 9.25 12.44", "O 10.60 0.02 11.53", "O 6.96 5.06 11.53", "O 2.34 1.72 11.45", "O 9.32 6.76 11.45", "O 4.60 3.36 11.45", "O 11.58 8.40 11.45", "O 5.15 7.56 10.75", "O 8.80 2.52 10.75", "O 6.45 0.82 10.65", "O 11.14 4.21 10.65", "O 2.81 5.86 10.65", "O 7.50 9.25 10.65"]}, "second_code": {"method": "r²SCAN+rVV10 single points on the same structures, in our DFT code and in VASP (600 eV), in eV. Both use one k-point, so they compare the codes and aren't converged values.", "HCl(g) → HCl(surface, split or whole)": {"our DFT code": -1.85, "VASP": -1.88}, "taking off H₂O(g)": {"our DFT code": 4.42, "VASP": 4.53}}, "run_times": ["r²SCAN+rVV10 relaxation of the starting surface in our DFT code, with other functionals' single points (144 atoms): 1,311 s on 16 vCPUs (Intel Xeon).", "r²SCAN+rVV10 relaxations of a gas in our DFT code, with other functionals' single points, 2 runs (2 to 3 atoms): 291 to 800 s each on 8 vCPUs (AMD EPYC).", "relaxations with the treatment undone, on the learned potential PET-MAD-S (1.6): 52 s on 16 vCPUs (Intel Xeon).", "HSE06 single points in our DFT code, from r²SCAN+rVV10's states, 2 runs (144 to 148 atoms): 51 to 86 s each on one H100.", "basin hopping on the learned potentials PET-MAD-XS and PET-MAD-S (1.6), 2 runs (148 atoms): 1,669 to 1,761 s each on 16 vCPUs (AMD EPYC).", "r²SCAN+rVV10 relaxations of a coverage's candidates in our DFT code, with other functionals' single points (148 atoms): 2,679 s on 16 vCPUs (Intel Xeon).", "relaxations with a learned potential, and not DFT (148 atoms): 2 s on one shared H100.", "r²SCAN+rVV10 relaxations of the surfaces that products leave behind, in our DFT code, with other functionals' single points (145 atoms): 935 s on 16 vCPUs (AMD EPYC).", "single point with r²SCAN+rVV10 in our DFT code, 3 runs (144 to 148 atoms): 70 to 98 s each on 16 vCPUs (AMD EPYC, Intel Xeon 6975P-C)."]}